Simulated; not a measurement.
{"formula": "Cs3Lu2Cl9", "space_group": "R-3c", "property": "relaxed structure and formation energy", "method": {"name": "r²SCAN+rVV10", "program": "dft"}, "notes": ["A learned potential took the relaxation's first steps, and DFT finished it. No distortion of lower symmetry was looked for, except any that an order of spins or orbitals brings, so the crystal may be unstable against one.", "The hull is built from a list of measured and predicted phases of these elements, in the same method. Most of those were relaxed by a learned potential and then loosely by DFT, which in a few left the potential's cell as it was.", "A label such as Cl1 counts that element's sites, in the structure's order.", "The formation energy is relative to bcc Cs, hcp Lu (ferromagnetic in r²SCAN+rVV10, unlike the real metal; the moments lower that metal by about 25 meV per Lu atom) and Cl₂ molecules.", "Our list of phases has no other structure of this formula, so none was compared.", "The gap of a halide in r²SCAN+rVV10 is typically 25 to 35% too narrow, by our tests."], "values": {"formation_energy_eV_per_atom": -2.603, "energy_above_hull_meV_per_atom": 0, "cohesive_energy_eV_per_atom": 4.27, "band_gap_eV": 5.58, "gap_is_direct": true, "least_direct_gap_eV": 5.58, "density_g_per_cm3": 4.16, "volume_Å3_per_atom": 30.42, "magnetic_order": "none", "dimensions_of_bonding": 3, "is_polar": false, "nearest_neighbours_Å": {"Lu–Cl": 2.49, "Cs–Cl": 3.64}, "neighbours": {"Cs": "12 Cl at 3.64 to 3.76 Å [CsCl₁₂ anticuboctahedron]", "Lu": "6 Cl (3 at 2.49 and 3 at 2.69 Å) [LuCl₆ octahedron, angles 79 to 101°]", "Cl1": "2 Lu at 2.69 Å (85° apart) and 4 Cs at 3.76 Å", "Cl2": "1 Lu at 2.49 Å and 4 Cs (2 at 3.64, 1 at 3.65 and 1 at 3.69 Å)"}, "shortest_distances_of_other_pairs_Å": {"Lu–Lu": 3.64}, "lowest_mixture_of_other_formulas": [{"formula": "Cs2LuCl5", "space_group": "Pnma", "share_of_atoms": 0.762, "formation_energy_eV_per_atom": -2.579, "structure_is_by_analogy": true}, {"formula": "CsLu2Cl7", "space_group": "Pnma", "share_of_atoms": 0.238, "formation_energy_eV_per_atom": -2.619, "structure_is_from": "the Materials Project"}], "energy_above_that_mixture_meV_per_atom": -15}, "structure": {"cell": {"a": 12.796, "c": 18.019}, "sites": [["Cs", "18e", 0.3387, 0, 0.25], ["Lu", "12c", 0, 0, 0.1491], ["Cl", "18e", 0.8456, 0, 0.25], ["Cl", "36f", 0.0052, 0.1758, 0.4142]], "relaxed_in": "r²SCAN+rVV10", "before_relaxation": {"source": "a calculated one from the Open Quantum Materials Database", "space_group": "R-3c", "cell": {"a": 13.02, "c": 18.377}, "sites": [["Cs", "18e", 0.3395, 0, 0.25], ["Lu", "12c", 0, 0, 0.1504], ["Cl", "18e", 0.8487, 0, 0.25], ["Cl", "36f", 0.0054, 0.1733, 0.4119]]}}, "notes_on_the_results": {"notes": ["Through its 6 Cl, Lu shares a face with 1 Lu. That count leaves out Cs.", "The relaxed crystal is itself among the listed phases, one built by analogy with a form of Cs₃Y₂Cl₉.", "No moments survive from a start with parallel spins.", "The band gap is direct, at Γ."], "on_the_method": {"known_error": "On compounds with a large volume per atom in our tests, it missed measured formation enthalpies by 0.06 eV per atom and volumes by 1.7% on average. Its competing phases and elements may have used any of our builds. Put on one zero, their energies agreed within 0.13 meV per atom in nine of ten, but about one magnetic run in fifty ended in another state."}}, "run_times": {"relaxation_and_ground_state": ["The learned potential PET-MAD, first guess at the structure, which DFT may not use (28 atoms): 13 s on 4 vCPUs (AMD EPYC).", "r²SCAN+rVV10 single point, 2 runs (28 atoms): 11 s (50 k-points) and 15 s (3×3×3 k-mesh, spin-polarised) on 16 vCPUs (AMD EPYC).", "r²SCAN+rVV10 relaxation (28 atoms, 3×3×3 k-mesh, 5 steps): 15 s on 16 vCPUs (AMD EPYC).", "r²SCAN+rVV10 single point with band energies, 2 runs (28 atoms, 3×3×3 k-mesh): 11 s (bands at 3 k-points) and 26 s (bands at 24 k-points) on 16 vCPUs (AMD EPYC).", "Together these used 22 vCPU-minutes."]}}